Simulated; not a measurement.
{"formula": "K3PdH3", "space_group": "P4_2/mnm", "property": "lattice thermal conductivity", "of": {"temperature_K": 300}, "method": {"name": "harmonic phonons by finite displacements in r²SCAN", "program": "Our DFT code for the forces and phonopy 4.13 for the interpolation, with our own scripts for the force constants and sums", "known_error": "In our tests of r²SCAN, 11 of 136 crystals with a measured structure had an imaginary mode, and in 7 crystals whose lowest mode was at 20i to 73i cm⁻¹, VASP's lay within 9 cm⁻¹ of it."}, "notes": ["The remaining notes are on the crystal's structure and ground state.", "The gap in r²SCAN is typically 20 to 30% too narrow, by our tests."], "caution": "Some of these results are doubtful; see the notes after them.", "structure": {"cell": {"a": 10.744, "c": 10.26}, "sites": [["K", "4f", 0.2063, 0.2063, 0], ["K", "4g", 0.2045, 0.7955, 0], ["K", "16k", -0.0042, 0.2502, 0.2899], ["Pd", "2a", 0, 0, 0], ["Pd", "2b", 0, 0, 0.5], ["Pd", "4c", 0, 0.5, 0], ["H", "4e", 0, 0, 0.1636], ["H", "4f", 0.3897, 0.3897, 0], ["H", "8i", -0.0005, 0.3451, 0], ["H", "8j", 0.245, 0.245, 0.2553]], "relaxed_in": "r²SCAN", "starting_structure": "a measured one, of the deuterated compound, from the Crystallography Open Database"}, "values": {"conductivity_W_per_m_K": null}, "ground_state": {"method": "r²SCAN", "program": "our DFT code", "energy_above_hull_meV_per_atom": 12, "magnetic_order": "none"}, "notes_on_the_results": {"notes": ["No conductivity was calculated, since the Boltzmann equation needs every phonon to be real.", "There are imaginary modes at 6 of the 6 wavevectors that were calculated. The lowest calculated mode is 131i cm⁻¹ at Γ. It has 93% of its kinetic energy on H, and moves the atoms mostly along c. H moves furthest. So the crystal would distort at 0 K, unless zero-point motion prevents it. Heat can make such a structure stable, which harmonic phonons can't show."]}, "run_times": {"this_property": ["Our DFT code, r²SCAN single point, 116 runs: from 18 s (56 atoms, 32 k-points) to 5.0 min (112 atoms, 16 k-points) on 16 vCPUs, summing to 3.8 h.", "Our DFT code, r²SCAN DFPT permittivity and Born charges with their ground state (56 atoms, 3×3×3 k-mesh, further k-points of its own for the field's response): 1.8 min on 16 vCPUs (Intel Xeon).", "phonopy, phonon spectrum and thermal properties from given force constants (56 atoms): 23 s on 4 vCPUs (Intel Xeon).", "phonopy, phonon density of states from given force constants (56 atoms): 3 s on 4 vCPUs (Intel Xeon).", "Together these used 61 vCPU-hours."]}}